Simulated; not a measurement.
{"formula": "SnGe2Si", "space_group": "I-42d", "property": "surface energy and band edges", "of": {"face": "(1 1 0)", "termination": "Ge, with SnSi at 0.14 Å beneath it as cut"}, "method": {"name": "r²SCAN on a slab, with HSE06 for the band edges that are marked so", "program": "dft", "known_error": "In our tests on ten faces, ionisation energies were on average 0.4 eV off in HSE06 and 0.8 in r²SCAN, and up to 1.1 and 1.7 too low (MgO), and seven faces' affinities 0.3 and 0.4 eV off on average, and up to 0.9 and 1.2; the surface energy is untested."}, "notes": ["The band edges given are the crystal's own.", "Broken Ge–Si bonds may be left dangling, and a face that rebonds can have a far lower energy and other band edges.", "The surface stress is rough: in our test on one face of a metal, it went from 0.8 to 1.9 N/m with the mesh and the thickness.", "The cut breaks 4.2 Ge–Si (2.41 Å) and 4.2 Sn–Ge (2.64 Å) bonds per nm², for the two new faces together.", "The slab is bare and stoichiometric. A learned potential (PET-OMat) chose its cut and starting positions, from which r²SCAN relaxed it, with its middle held. A reconstruction may have been missed.", "The values leave out spin–orbit coupling."], "caution": "Some of these results are doubtful; see the notes after them.", "structure": {"cell": {"a": 5.837, "c": 11.575}, "sites": [["Sn", "4a", 0, 0, 0], ["Ge", "8d", 0.2837, 0.25, 0.125], ["Si", "4b", 0, 0, 0.5]], "relaxed_in": "r²SCAN", "starting_structure": "a calculated one from the Alexandria database", "slab": {"atoms": 40, "thickness_A": 20.6, "surface_cell": {"a": 7.11, "b": 7.11, "gamma": 109.0}}}, "values": {"surface_energy_J_per_m2": 1.09, "ionisation_energy_eV": 4.7, "electron_affinity_eV": 4.03, "ionisation_energy_hse06_eV": 4.79, "electron_affinity_hse06_eV": 3.83, "work_function_eV": 4.79, "gap_at_face_eV": 0.0, "tensile_surface_stress_averaged_over_directions_N_per_m": 0.6, "outer_atoms_move_out_from_slab_middle_A": {"Ge": 0.36}}, "ground_state": {"method": "r²SCAN", "program": "dft", "energy_above_hull_meV_per_atom": 38, "magnetic_order": "none"}, "notes_on_the_results": {"notes": ["The face has states of its own at the Fermi level. Moments or a larger reconstruction could open a gap and lower the energy.", "HSE06 was run on a mesh that is coarse for a slab with no gap, so its band edges are less sure.", "The remaining notes are on the crystal's structure and ground state.", "At its size, the gap in r²SCAN is typically 20 to 40% too narrow, by our tests, and can be under half the real one."]}, "run_times": {"this_property": ["The learned potential PET-OMat, first guess at the structure, which DFT may not use (8 atoms): 7 s on 4 vCPUs (AMD EPYC).", "The learned potential PET-OMat, screening and relaxations of candidate slabs, 3 runs (at most 128 atoms): from 51 s (1 face) to 6.2 min (13 faces) on 16 vCPUs, summing to 8.0 min.", "r²SCAN single point, 13 runs (cell with vacuum): from 18 s (48 atoms, 6 k-points) to 2.0 min (32 atoms, 100 k-points) on 16 vCPUs (AMD EPYC), summing to 10 min.", "r²SCAN single point, 6 runs: from 17 s (8 atoms, 140 k-points) to 1.7 min (8 atoms, 1,040 k-points) on 4 vCPUs (AMD EPYC), summing to 4.7 min.", "r²SCAN single point, 6 runs: from 7 s (8 atoms, 150 k-points) to 4.4 min (24 atoms, 64 k-points, cell with vacuum) on 4 vCPUs, summing to 8.7 min.", "r²SCAN single point (24 atoms, 25 k-points, cell with vacuum): 17 s on 16 vCPUs (AMD EPYC).", "r²SCAN relaxation in a fixed cell (24 atoms, 16 k-points, cell with vacuum, 6 steps): 4 s on one H100 GPU.", "r²SCAN relaxation in a fixed cell, 2 runs (cell with vacuum): 2.1 min (24 atoms, 16 k-points, 4 steps) and 2.9 min (48 atoms, 8 k-points, 6 steps) on 4 vCPUs (Intel Xeon 6975P-C).", "r²SCAN relaxation in a fixed cell (24 atoms, 36 k-points, cell with vacuum, 4 steps): 65 s on 16 vCPUs (AMD EPYC).", "r²SCAN relaxation in a fixed cell, 7 runs (cell with vacuum): from 32 s (24 atoms, 16 k-points, 7 steps) to 97 s (40 atoms, 36 k-points, 6 steps) on 16 vCPUs (AMD EPYC), summing to 6.7 min.", "r²SCAN single point with band energies, 4 runs (cell with vacuum): from 54 s (32 atoms, 20 k-points, bands at 29 k-points) to 2.2 min (64 atoms, 15 k-points, bands at 18 k-points) on 16 vCPUs (AMD EPYC), summing to 6.1 min.", "r²SCAN single point with band energies, 2 runs (8 atoms, bands at 1 k-point): 7 s (75 k-points) and 8 s (5×5×5 k-mesh) on 4 vCPUs (AMD EPYC).", "HSE06 single point with band energies (8 atoms, 75 k-points, bands at 5 k-points): 19 s on 16 vCPUs (AMD EPYC).", "HSE06 single point, 5 runs (cell with vacuum): from 38 s (24 atoms, 9 k-points) to 2.8 min (48 atoms, 6 k-points) on 16 vCPUs (AMD EPYC), summing to 8.1 min.", "Together these used 12 vCPU-hours and 4 s of an H100.", "These runs were for 5 cuts of its faces together."]}}